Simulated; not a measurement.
{"formula": "Zr5SbAs2", "space_group": "I4/mcm", "property": "relaxed structure and formation energy", "method": {"name": "r²SCAN", "program": "dft", "known_error": "On compounds other than oxides and halides in our tests, it missed measured formation enthalpies by 0.06 eV per atom and volumes by 1.6% on average. Its competing phases and elements may have used any of our builds. Put on one zero, their energies agreed within 0.13 meV per atom in nine of ten, but about one magnetic run in fifty ended in another state."}, "notes": ["A learned potential took the relaxation's first steps, and DFT finished it. No distortion of lower symmetry was looked for, except any that an order of spins or orbitals brings, so the crystal may be unstable against one.", "The values with spin–orbit coupling rest on a further run, with no atom moved. All the others leave it out.", "The hull is built from a list of measured and predicted phases of these elements, in the same method. Most of those were relaxed by a learned potential and then loosely by DFT, which in a few left the potential's cell as it was.", "In our tests the cohesive energies of 22 transition metals missed by 0.4 eV per atom on average, and a compound carries its elements' errors in proportion.", "The states at the Fermi level are averaged over about 0.1 eV.", "A label such as Zr1 counts that element's sites, in the structure's order.", "Our list of phases has no other structure of this formula, so none was compared."], "values": {"formation_energy_eV_per_atom": -1.062, "energy_above_hull_meV_per_atom": 0, "cohesive_energy_eV_per_atom": 5.65, "band_gap_eV": 0.0, "states_at_fermi_level_per_eV_per_atom": 0.44, "unenhanced_sommerfeld_coefficient_mJ_per_K2_per_mol_of_atoms": 1.04, "density_g_per_cm3": 7.4, "volume_Å3_per_atom": 20.4, "magnetic_order": "none", "formation_energy_with_spin_orbit_eV_per_atom": -1.063, "band_gap_with_spin_orbit_eV": 0.0, "states_at_fermi_level_with_spin_orbit_per_eV_per_atom": 0.45, "dimensions_of_bonding": 3, "is_polar": false, "nearest_neighbours_Å": {"Zr–As": 2.74, "Zr–Sb": 3.01}, "neighbours": {"Zr1": "4 As at 2.74 Å, 2 Sb at 3.19 Å and 8 Zr at 3.28 Å", "Zr2": "3 As (1 at 2.74 and 2 at 2.85 Å), 2 Sb at 3.01 Å and 11 Zr at 3.16 to 3.82 Å", "Sb": "10 Zr (8 at 3.01 and 2 at 3.19 Å)", "As": "8 Zr (4 at 2.74 and 4 at 2.85 Å) and 1 As at 2.94 Å"}, "lowest_mixture_of_other_formulas": [{"formula": "Zr7As4", "space_group": "C2/m", "share_of_atoms": 0.688, "formation_energy_eV_per_atom": -1.126, "structure_is_from": "the Materials Project"}, {"formula": "Zr10Sb7", "space_group": "P-31m", "share_of_atoms": 0.266, "formation_energy_eV_per_atom": -0.831, "structure_is_from": "our own calculations"}, {"formula": "Zr2Sb", "space_group": "I4/mmm", "share_of_atoms": 0.047, "formation_energy_eV_per_atom": -0.745, "structure_is_from": "the Materials Project"}], "energy_above_that_mixture_meV_per_atom": -32}, "structure": {"cell": {"a": 7.149, "c": 12.776}, "sites": [["Zr", "4c", 0, 0, 0], ["Zr", "16l", 0.1561, 0.6561, 0.146], ["Sb", "4a", 0, 0, 0.25], ["As", "8h", 0.3548, 0.8548, 0]], "relaxed_in": "r²SCAN", "before_relaxation": {"source": "a guess, made by putting other elements into another crystal's structure, and relaxing or resizing it with learned potentials", "space_group": "I4/mcm", "cell": {"a": 7.207, "c": 12.759}, "sites": [["Zr", "4c", 0, 0, 0], ["Zr", "16l", 0.1552, 0.6552, 0.1445], ["Sb", "4a", 0, 0, 0.25], ["As", "8h", 0.3536, 0.8536, 0]]}}, "notes_on_the_results": {"notes": ["Through its 4 As, Zr1 shares edges with 8 Zr, and corners with 12 Zr (Zr–As–Zr 135°). Through its 3 As, Zr2 shares a face with 1 Zr, edges with 4 Zr, and corners with 10 Zr (Zr–As–Zr 86 to 145°). That count leaves out Sb.", "The formation energy is relative to ω-Zr (lower in r²SCAN than its usual form), rhombohedral Sb and black As (not its usual form).", "The relaxed crystal is itself among the listed phases, one built by analogy with a form of Zr₅Si₂Sb.", "No lower state came from starting with parallel spins."]}, "run_times": {"relaxation_and_ground_state": ["The learned potential PET-MAD, first guess at the structure, which DFT may not use (16 atoms): 14 s on 4 vCPUs (AMD EPYC).", "r²SCAN single point, 5 runs (16 atoms): from 11 s (5×5×5 k-mesh, light settings) to 22 s (288 k-points) on 4 vCPUs (AMD EPYC), summing to 94 s.", "r²SCAN relaxation (16 atoms, 5×5×5 k-mesh, 5 steps): 11 s on 16 vCPUs (AMD EPYC).", "r²SCAN single point with band energies (16 atoms, 147 k-points, bands at 94 k-points): 18 s on 16 vCPUs (AMD EPYC).", "r²SCAN single point with density of states (16 atoms, 75 k-points, 600-point k-mesh for the density of states): 9 s on 16 vCPUs (AMD EPYC).", "r²SCAN+SOC single point with density of states (16 atoms, 75 k-points, 600-point k-mesh for the density of states): 35 s on 16 vCPUs (AMD EPYC).", "Together these used 27 vCPU-minutes."]}}